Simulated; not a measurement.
{"formula": "HfI4", "space_group": "C2/c", "property": "point defect", "of": {"defect": "F on I's site", "site": ["I", "8f", 0.0535, 0.3658, 0.115]}, "method": {"name": "HSE06 supercell at one k-point, with the atoms held where r²SCAN+rVV10 left them after a search in PBEsol, and corrected for its size", "program": "VASP 6.6.1, with our DFT code for the band gap and the permittivities, and pydefect 0.10.1 for the correction"}, "notes": ["Charges from +2 to −2 were calculated, in a supercell of 60 atoms whose images lie 11.8 Å apart. There, at one mean-value k-point, away from Γ, VASP relaxed 16 defect structures with PBEsol, and then, with r²SCAN+rVV10, the best at each charge that the defect held. A relaxation stops, often at its first step in the second functional, once it is predicted to gain under 4 meV more in the first or 8 meV in the second, and that gain is counted. One that runs out of steps may have up to 50 meV left. The size correction (after Kumagai and Oba) uses a static permittivity of 5.5 to 9.0 by axis. Of three sites it is on the one that is lowest at a charge of 0, by 0.03 and 0.07 eV in PBEsol. Its other charges were started only there, and on another site its levels may differ. Of the four sites that I has, only three were calculated.", "An electron that might trap itself beside it wasn't sought. Only the nearest neighbours are listed, so longer bonds may be left out.", "The remaining notes are on the crystal's structure and ground state.", "The gap of a halide in r²SCAN+rVV10 is typically 25 to 35% too narrow, by our tests.", "With spin–orbit coupling a gap in r²SCAN+rVV10 is usually too narrow, so it needn't be nearer the real one than the gap without."], "caution": "Some of these results are doubtful; see the notes after them.", "values": {"host_band_gap_eV": 2.86, "stable_charges": [0], "further_charges_may_be_stable": true, "transition_levels": []}, "structure": {"cell": {"a": 11.801, "b": 11.813, "c": 12.918, "beta": 116.36}, "sites": [["Hf", "8f", 0.0772, 0.1385, 0.1248], ["I", "8f", 0.0535, 0.3658, 0.115], ["I", "8f", 0.0633, 0.1161, 0.6201], ["I", "8f", 0.1742, 0.1172, 0.37], ["I", "8f", 0.1898, 0.3759, 0.8645]], "relaxed_in": "r²SCAN+rVV10", "starting_structure": "a measured one from the Crystallography Open Database"}, "ground_state": {"method": "r²SCAN+rVV10", "program": "our DFT code", "energy_above_hull_meV_per_atom": 0, "magnetic_order": "none"}, "notes_on_the_results": {"notes": ["VASP then ran HSE06 on two of the defect's structures and on the perfect cell, with the atoms held. Those are the states that were stable in r²SCAN or might become so, and the hybrid hasn't tested any other charge. The valence-band top is the perfect cell's highest level, moved by r²SCAN's step from its k-point to the true top, and the gap of 2.9 eV is HSE06's by our DFT code. These values leave out spin–orbit coupling, which narrows the ground state's gap by 0.28 eV.", "The study in r²SCAN has these doubts. A hole traps itself beside it by 0.15 eV, and in the perfect crystal by 0.23 eV, so the defect hardly binds it, and the energy and levels at a charge of +1 aren't counted. The hybrid ran only on its structures, so a level beside a charge of +1 isn't settled here either.", "The defect is neutral at every Fermi level, with no level found in the gap. No positive state was found to be stable in the gap. No negative state was found to be stable in the gap.", "Counting from the valence-band top, the study from r²SCAN+rVV10's energies, in the same gap, has (+1/0) at 0.15 eV. That study's energy at a charge of +1 isn't plain r²SCAN's, whose self-interaction tends to spread a carrier. The trapped hole's energy is taken from its orbital, as calculated in the same structure without that carrier. Not all of that study's levels are settled.", "At a charge of 0, it has 1 Hf at 1.88 Å, where I had 1 Hf at 2.70 Å, and lies 0.8 Å off the site.", "In HSE06 some of the charge is in a band at a charge of +1, so that state is left out.", "HSE06 often makes so wide a gap too narrow, by a few tenths of an eV or, in the widest, by over 2 eV, so levels may lie further from one edge or both than is given, and one just inside the true gap may be missed.", "The remaining notes are on the crystal's structure and ground state.", "The ground state's band edges weren't searched for again with spin–orbit coupling, so its gap with that may be too wide."], "on_the_method": {"known_error": "This sort of defect wasn't checked systematically, but donors' levels deeper than 0.1 eV were 0.3 eV from measured ones on average, and anion vacancies' 0.5 eV."}}, "run_times": {"this_property": ["Our DFT code, r²SCAN single point (20 atoms, 12 k-points): 16 s on 4 vCPUs (AMD EPYC).", "Our DFT code, r²SCAN single point (20 atoms, 75 k-points): 20 s on 16 vCPUs (AMD EPYC).", "Our DFT code, r²SCAN single point with band energies, 2 runs (20 atoms): 16 s (30 k-points, bands at 4 k-points) and 37 s (12 k-points, bands at 42 k-points) on 16 vCPUs.", "Our DFT code, r²SCAN single point with band energies (20 atoms, 12 k-points, bands at 5 k-points): 25 s on 4 vCPUs (AMD EPYC).", "Our DFT code, HSE06 single point with band energies (20 atoms, 12 k-points, bands at 1 k-point): 6.4 min on 32 vCPUs (Intel Xeon).", "Our DFT code, r²SCAN DFPT Γ-point phonons, permittivity and Born charges with their ground state (20 atoms, 24 k-points, further k-points of its own for the field's response): 4.4 min on 16 vCPUs (Intel Xeon).", "pydefect, finite-size charge corrections, 18 runs: 2 to 4 s each on 4 vCPUs, summing to 49 s.", "Its runs, timed or not, include those on the perfect crystal, and the semilocal search for the defect's structures."]}}